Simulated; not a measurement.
{"formula": "SrAuCrTe3", "space_group": "P2_1/m", "property": "lattice thermal conductivity", "of": {"temperature_K": 300}, "method": {"name": "the phonons' Boltzmann equation with three-phonon, four-phonon and isotope scattering but none by electrons or spins, and wave-like tunnelling between branches, on forces from r²SCAN+rVV10", "program": "The DFT code, phono3py 4.13 and FourPhonon 1.3, with our own scripts for the force constants", "known_error": "In our tests near 300 K, some in PBEsol, crystals that were too anharmonic for this method or had imaginary modes came out at 0.3 to 4 times the measured value."}, "notes": ["The crystal is taken as perfectly ordered, and any mixing of its elements on one kind of site, as in a solid solution, would usually lower the conductivity, and greatly if their masses differ widely.", "An element's sites are numbered in the order in which the structure lists them.", "The supercells' electrons are smeared by 0.2 eV, which weakens any anomaly that comes from the Fermi surface.", "Wavevectors q are in the reciprocal axes of the conventional cell.", "The values leave out spin–orbit coupling.", "The remaining notes are on the crystal's structure and ground state.", "r²SCAN+rVV10 can give a metal moments that are too large, or that the real one lacks, and can choose the wrong order."], "caution": "Some of these results are doubtful; see the notes after them.", "values": {"conductivity_W_per_m_K": null}, "structure": {"cell": {"a": 8.181, "b": 4.237, "c": 9.631, "beta": 101.91}, "sites": [["Sr", "2e", 0.1875, 0.25, 0.2715], ["Au", "2e", 0.0734, 0.25, 0.5857], ["Cr", "2e", 0.662, 0.25, 0.1511], ["Te", "2e", 0.1204, 0.25, 0.8788], ["Te", "2e", 0.5629, 0.25, 0.8607], ["Te", "2e", 0.7082, 0.25, 0.4509]], "relaxed_in": "r²SCAN+rVV10", "starting_structure": "a calculated one from the Open Quantum Materials Database"}, "ground_state": {"method": "r²SCAN+rVV10", "program": "dft", "energy_above_hull_meV_per_atom": 85, "magnetic_order": "antiferromagnetic"}, "notes_on_the_results": {"notes": ["The conductivity isn't settled, since at 300 K the calculated widths of its phonons are on average 24.0% of their frequencies, counting none as over 100%, and we trust this perturbation theory only up to 8%. Without four-phonon scattering, whose calculated rates are unsure once they are so high, the mean width would be 15.9%. The fitted force constants give no imaginary phonon.", "The solution itself came to 0.30 W/(m K), as a mean over directions. That and the figures below may be far off, and count as no values. In our tests, crystals that were too anharmonic mostly came out at 0.4 to 0.9 times their measured conductivities, but CuI at 4 times. The force constants were fitted to the forces in 58 randomly displaced supercells, without the long-range forces of Born charges, which need a gap.", "By direction, the solution came to 0.24 W/(m K) along a, 0.37 along b and 0.26 along c, and its principal values are 0.23, 0.28 and 0.37. The lowest lies 29° from a.", "The forces are those of the antiferromagnetic state that was calculated, at 0 K. Heat that the spins carry is left out, and so is their scattering of phonons. That scattering would lower the lattice's part, above all where the spins are disordered. In r²SCAN+rVV10 the crystal has no gap, or one of under 0.1 eV. Heat that electrons carry, which is most of a good metal's, is left out, and so is their scattering of phonons. In our test, InAs, InSb and black phosphorus, whose calculated gaps are under 0.1 eV, came within 13% of their measured conductivities. Cu, TiC and θ-TaN came within 15% of the lattice's part in published calculations that have that scattering, but W was 4 times as high. Al was about 2 to 3.5 times as high as published even without it. TiN, HfN, TaC and NbC, which were checked for their high values, were 4 to 9 times as high as published lattice parts.", "The heat capacity is 1.48 MJ/(m³ K). In displacements as large as classical thermal motion's, the cubic forces are 24% of the harmonic ones. The strongest bonds set that figure, which says little of a loosely held atom. Over all the modes, most of which carry little heat, the phonons' widths are on average 24.0% of their frequencies, and would be 15.9% without four-phonon scattering. Four-phonon collisions make 31% of the scattering of those that carry the heat.", "Half of the heat is carried by phonons below 45 cm⁻¹, and nine tenths below 115, in a spectrum that reaches 216 and whose widest gap runs from 140 to 184. Half is carried by free paths of over 1.1 nm, in modes that hold 1.2% of the heat capacity. Half is carried by phonons that are faster than 1.3 km/s, and half by those that live longer than 0.98 ps. These medians follow whichever modes still carry the heat, so more scattering can raise them.", "By frequency, in steps of 20 cm⁻¹ from zero, the shares of the heat are 43, 6, 14, 14, 10, 5, 3, 0, 0 and 4%, with 2% above 200. By branch, counted from the lowest at each wavevector, the first 6 carry 27, 14, 4, 1, 7 and 6%, and the other 30 together 42%.", "These are the 8 modes with the largest shares of the heat on this mesh of 735 wavevectors, each with its number of equivalent wavevectors, its frequency, speed and lifetime, and their joint share: branch 1 at q = (0, 0, 1/7), ×2, 8 cm⁻¹, 1.7 km/s, 45 ps, 7.0%; branch 1 at q = (1/7, 0, 0), ×2, 10 cm⁻¹, 1.7 km/s, 28 ps, 4.9%; branch 2 at q = (0, 0, 1/7), ×2, 9 cm⁻¹, 1.6 km/s, 30 ps, 4.1%; branch 2 at q = (0, 1/15, 0), ×2, 11 cm⁻¹, 2.0 km/s, 13 ps, 2.8%; branch 1 at q = (1/7, 0, −1/7), ×2, 6 cm⁻¹, 1.1 km/s, 36 ps, 2.5%; branch 1 at q = (1/7, 1/15, −1/7), ×4, 11 cm⁻¹, 1.6 km/s, 10 ps, 2.5%; branch 1 at q = (1/7, 0, 1/7), ×2, 10 cm⁻¹, 1.3 km/s, 23 ps, 1.7%; branch 1 at q = (2/7, 0, −1/7), ×2, 14 cm⁻¹, 2.0 km/s, 10.0 ps, 1.6%. The modes nearest Γ also stand for the longer waves that the mesh misses, so their shares, and those of the lowest frequencies, depend on the mesh. The four-phonon rates are sampled at random, so the lifetime and share of a mode that is scattered mostly that way can be far off.", "It would be 28% higher without four-phonon scattering, the same with one isotope of each element, and 1% higher by relaxation times. Tunnelling between modes gives 63% of it, or 0.19 W/(m K), which is left out of the shares of the heat above. Our own correction for the longest sound waves, which phono3py's mesh samples poorly, gives 5% of the conductivity. In grains of 100 nm, whose walls scatter every phonon, it is 0.28 W/(m K), or 93% as much. That includes 0.19 W/(m K) of tunnelling, which was calculated again with the walls' scattering added to the modes' widths. Of the heat in those grains, tunnelling aside, half is carried below 53 cm⁻¹ and nine tenths below 120, and the lowest three branches carry 38%. With tunnelling, the conductivity within such a grain is 0.23 W/(m K) along a, 0.37 along b and 0.24 along c. Tunnelling isn't calculated again for the mean values without four-phonon scattering and with one isotope of each element, but is held at 0.19 W/(m K).", "By the fitted force constants, the lowest optical mode at Γ is 28 cm⁻¹, moving the atoms mostly along b, with 63% of its kinetic energy on Au and 30% on Te (19% on Te1 and 10% on Te2); and the lowest mode of the waves that double the cell, at q = (0, 1/2, 0), is 5 cm⁻¹, with 88% of its kinetic energy on Au. Under 40 cm⁻¹ the fit can be off by tens of cm⁻¹, and can hide a weak instability. A mode can be low because its atoms are heavy, so these shares needn't show which atom is held most loosely.", "At 300 K its phonons are strongly damped. Heat then also shifts their frequencies, which is left out, and can change the value by a third or more.", "Its harmonic spectrum, by frozen waves, leaves it unsettled whether any mode is imaginary. The lowest came out at 5i cm⁻¹ at q = (0, 1/2, 0).", "The remaining notes are on the crystal's structure and ground state.", "The ground state's bands, in r²SCAN+rVV10, touch or overlap only slightly, and that functional can close a real gap."]}, "run_times": {"this_property": ["Drawing of randomly displaced supercells: 2 s on 4 vCPUs (Intel Xeon).", "r²SCAN+rVV10 single point, 62 runs (spin-polarised): from 74 s (72 atoms, 12 k-points) to 15 min (120 atoms, 18 k-points) on 16 vCPUs, summing to 4.2 h.", "phono3py and FourPhonon, phonon Boltzmann transport with three-phonon scattering and randomly sampled four-phonon processes, after a fit of force constants to given forces (12 atoms, 735 three-phonon q-points): 4.4 min on 16 vCPUs (Intel Xeon).", "Together these used 68 vCPU-hours."]}}